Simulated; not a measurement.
{"formula": "C13H15BrNO5Re", "space_group": "P-1", "property": "electric field gradients and quadrupole couplings", "method": {"name": "r²SCAN+rVV10", "program": "dft", "known_error": "In our tests on 74 crystals, 83 quadrupole couplings of various elements lay typically 10% from the measured ones, and within 25% four times in five, though small ones can be far off."}, "notes": ["The gradients are for atoms at rest. Vzz is the tensor's principal value of largest size. A coupling is the size of eQVzz/h, for the isotope's tabulated quadrupole moment Q (Stone, IAEA, INDC(NDS)-0833, 2021). A site's number counts its element's sites in the structure's order. The gradients are calculated with harder PAW data than usual, which can change the gradients at elements other than Re by about a tenth.", "Spin–orbit coupling is left out, which can move the gradients at and beside Re. In our tests it moved some heavy elements' by next to nothing, and Bi's in Bi₂Se₃ by over half.", "Our tests had no ²H, and no ¹⁴N in a molecule. Where water or a CH₃, NH₃ or NH₄ group turns, a measured coupling is an average, and can be far smaller.", "The remaining notes are on the crystal's structure and ground state.", "In a crystal of molecules, the gap in r²SCAN+rVV10 was typically 35 to 45% narrower than by G₀W₀ in our tests.", "With spin–orbit coupling a gap in r²SCAN+rVV10 is usually too narrow, so it needn't be nearer the real one than the gap without."], "caution": "Some of these results are doubtful; see the notes after them.", "values": {"sites": {"N": {"Vzz_1e21_V_per_m2": -5.14, "asymmetry": 0.03, "isotope": "14N", "quadrupole_coupling_size_MHz": 2.54, "highest_NQR_line_MHz": 1.92}, "H1": {"Vzz_1e21_V_per_m2": 2.66, "asymmetry": 0.07, "isotope": "2H", "quadrupole_coupling_size_MHz": 0.184, "highest_NQR_line_MHz": 0.141}, "H2": {"Vzz_1e21_V_per_m2": 2.82, "asymmetry": 0.05, "isotope": "2H", "quadrupole_coupling_size_MHz": 0.195, "highest_NQR_line_MHz": 0.149}, "H3": {"Vzz_1e21_V_per_m2": 2.74, "asymmetry": 0.03, "isotope": "2H", "quadrupole_coupling_size_MHz": 0.19, "highest_NQR_line_MHz": 0.143}, "H4": {"Vzz_1e21_V_per_m2": 2.55, "asymmetry": 0.07, "isotope": "2H", "quadrupole_coupling_size_MHz": 0.177, "highest_NQR_line_MHz": 0.136}, "H5": {"Vzz_1e21_V_per_m2": 2.65, "asymmetry": 0.07, "isotope": "2H", "quadrupole_coupling_size_MHz": 0.183, "highest_NQR_line_MHz": 0.141}, "H6": {"Vzz_1e21_V_per_m2": 2.69, "asymmetry": 0.01, "isotope": "2H", "quadrupole_coupling_size_MHz": 0.186, "highest_NQR_line_MHz": 0.14}, "H7": {"Vzz_1e21_V_per_m2": 2.29, "asymmetry": 0.24, "isotope": "2H", "quadrupole_coupling_size_MHz": 0.158, "highest_NQR_line_MHz": 0.128}, "H8": {"Vzz_1e21_V_per_m2": 2.69, "asymmetry": 0.04, "isotope": "2H", "quadrupole_coupling_size_MHz": 0.186, "highest_NQR_line_MHz": 0.141}, "H9": {"Vzz_1e21_V_per_m2": 2.63, "asymmetry": 0.08, "isotope": "2H", "quadrupole_coupling_size_MHz": 0.182, "highest_NQR_line_MHz": 0.14}, "H10": {"Vzz_1e21_V_per_m2": 2.53, "asymmetry": 0.07, "isotope": "2H", "quadrupole_coupling_size_MHz": 0.175, "highest_NQR_line_MHz": 0.135}, "H11": {"Vzz_1e21_V_per_m2": 2.58, "asymmetry": 0.09, "isotope": "2H", "quadrupole_coupling_size_MHz": 0.178, "highest_NQR_line_MHz": 0.138}, "H12": {"Vzz_1e21_V_per_m2": 2.71, "asymmetry": 0.01, "isotope": "2H", "quadrupole_coupling_size_MHz": 0.187, "highest_NQR_line_MHz": 0.141}, "H13": {"Vzz_1e21_V_per_m2": 2.69, "asymmetry": 0.06, "isotope": "2H", "quadrupole_coupling_size_MHz": 0.186, "highest_NQR_line_MHz": 0.142}, "H14": {"Vzz_1e21_V_per_m2": 2.54, "asymmetry": 0.09, "isotope": "2H", "quadrupole_coupling_size_MHz": 0.176, "highest_NQR_line_MHz": 0.136}, "H15": {"Vzz_1e21_V_per_m2": 2.67, "asymmetry": 0.02, "isotope": "2H", "quadrupole_coupling_size_MHz": 0.185, "highest_NQR_line_MHz": 0.139}, "Re": {"Vzz_1e21_V_per_m2": -17.2, "asymmetry": 0.11, "Vzz_axis": "towards a neighbouring C", "isotope": "187Re", "quadrupole_coupling_size_MHz": 806, "highest_NQR_line_MHz": 241}, "C1": {"Vzz_1e21_V_per_m2": -7.4, "asymmetry": 0.04}, "C2": {"Vzz_1e21_V_per_m2": -7.07, "asymmetry": 0.04}, "C3": {"Vzz_1e21_V_per_m2": 3.55, "asymmetry": 0.88}, "C4": {"Vzz_1e21_V_per_m2": -7.01, "asymmetry": 0.03}, "C5": {"Vzz_1e21_V_per_m2": 3.57, "asymmetry": 0.08}, "C6": {"Vzz_1e21_V_per_m2": 4.68, "asymmetry": 0.0}, "C7": {"Vzz_1e21_V_per_m2": 3.29, "asymmetry": 0.77}, "C8": {"Vzz_1e21_V_per_m2": 1.27, "asymmetry": 0.75}, "C9": {"Vzz_1e21_V_per_m2": 4.63, "asymmetry": 0.18}, "C10": {"Vzz_1e21_V_per_m2": 3.48, "asymmetry": 0.15}, "C11": {"Vzz_1e21_V_per_m2": 4.32, "asymmetry": 0.22}, "C12": {"Vzz_1e21_V_per_m2": 4.64, "asymmetry": 0.13}, "C13": {"Vzz_1e21_V_per_m2": 0.87, "asymmetry": 0.75}, "O1": {"Vzz_1e21_V_per_m2": 0.53, "asymmetry": 0.91, "isotope": "17O", "quadrupole_coupling_size_MHz": 0.329, "highest_NQR_line_MHz": 0.088}, "O2": {"Vzz_1e21_V_per_m2": 0.78, "asymmetry": 0.95, "isotope": "17O", "quadrupole_coupling_size_MHz": 0.48, "highest_NQR_line_MHz": 0.128}, "O3": {"Vzz_1e21_V_per_m2": 1.35, "asymmetry": 0.8, "isotope": "17O", "quadrupole_coupling_size_MHz": 0.835, "highest_NQR_line_MHz": 0.228}, "O4": {"Vzz_1e21_V_per_m2": -15.9, "asymmetry": 0.8, "isotope": "17O", "quadrupole_coupling_size_MHz": 9.87, "highest_NQR_line_MHz": 2.7}, "O5": {"Vzz_1e21_V_per_m2": -18.6, "asymmetry": 0.76, "isotope": "17O", "quadrupole_coupling_size_MHz": 11.5, "highest_NQR_line_MHz": 3.17}, "Br": {"Vzz_1e21_V_per_m2": 26.4, "asymmetry": 0.12, "isotope": "79Br", "quadrupole_coupling_size_MHz": 197, "highest_NQR_line_MHz": 98.7}}}, "structure": {"cell": {"a": 8.89, "b": 9.009, "c": 10.685, "alpha": 75.86, "beta": 67.23, "gamma": 75.43}, "sites": [["N", "2i", 0.1438, 0.0069, 0.1765], ["H", "2i", 0.0497, 0.8604, 0.8856], ["H", "2i", 0.0775, 0.3748, 0.0183], ["H", "2i", 0.2361, 0.7473, 0.717], ["H", "2i", 0.3382, 0.4884, 0.7802], ["H", "2i", 0.2691, 0.3483, 0.3677], ["H", "2i", 0.3047, 0.731, 0.5425], ["H", "2i", 0.3109, 0.6463, 0.3384], ["H", "2i", 0.3614, 0.3639, 0.0222], ["H", "2i", 0.3845, 0.4587, 0.6087], ["H", "2i", 0.4475, 0.357, 0.2147], ["H", "2i", 0.4277, 0.8763, 0.3121], ["H", "2i", 0.459, 0.8846, 0.65], ["H", "2i", 0.5019, 0.1145, 0.1228], ["H", "2i", 0.4709, 0.7894, 0.167], ["H", "2i", 0.4377, 0.1945, 0.5037], ["Re", "2i", 0.0292, 0.801, 0.2719], ["C", "2i", 0.0374, 0.3976, 0.6505], ["C", "2i", 0.1, 0.1161, 0.5647], ["C", "2i", 0.0701, 0.14, 0.1182], ["C", "2i", 0.1579, 0.1329, 0.7826], ["C", "2i", 0.1431, 0.2706, 0.0631], ["C", "2i", 0.3006, 0.2632, 0.0642], ["C", "2i", 0.2957, -0.0001, 0.1786], ["C", "2i", 0.3425, 0.705, 0.6322], ["C", "2i", 0.4, 0.5296, 0.6706], ["C", "2i", 0.3784, 0.1253, 0.1214], ["C", "2i", 0.3726, 0.8515, 0.2458], ["C", "2i", 0.4014, 0.3509, 0.3265], ["C", "2i", 0.4935, 0.7783, 0.6064], ["O", "2i", 0.0736, 0.5195, 0.6069], ["O", "2i", 0.1799, 0.0631, 0.4657], ["O", "2i", 0.2762, 0.087, 0.8124], ["O", "2i", 0.2504, 0.7566, 0.3264], ["O", "2i", 0.4246, 0.4888, 0.3568], ["Br", "2i", 0.2391, 0.6873, 0.0478]], "relaxed_in": "r²SCAN+rVV10", "starting_structure": "a measured one from the Crystallography Open Database"}, "ground_state": {"method": "r²SCAN+rVV10", "program": "dft", "energy_above_hull_meV_per_atom": 204, "magnetic_order": "none"}, "notes_on_the_results": {"notes": ["By Löwdin's projections, Re's d orbitals hold 5.82 electrons, and dxy + dx²−y² − (dxz + dyz)/2 − dz² is +0.02, with z along the axis of Vzz. These counts move charge from anions to cations, so they compare only between sites with like neighbours, and to about 0.03 electron. A positive imbalance makes Vzz more positive, but uneven p orbitals, which aren't counted, often outweigh it.", "Where the asymmetry is near 1, Vzz's sign and axis say little.", "The remaining notes are on the crystal's structure and ground state.", "Its volume ends 7% smaller than in the measured structure from which it began. The calculation leaves out thermal and zero-point expansion."]}, "run_times": {"this_property": ["r²SCAN+rVV10 single point with electric field gradients (72 atoms, 60 k-points, 800 eV cutoff): 2.0 min on 16 vCPUs (AMD EPYC).", "r²SCAN+rVV10 single point (72 atoms, 60 k-points): 47 s on 16 vCPUs (AMD EPYC).", "Together these used 44 vCPU-minutes."]}}